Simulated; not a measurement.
{"material": "Pmmn CuTe(001) on P6/mmm TaB₂(10-11)", "family": "joints between two conductors", "design": {"substrate": "TaB2", "film": "CuTe", "fit": 1}, "method": "One abrupt interface between two stoichiometric slabs in vacuum, at 0 K, with the film strained to the substrate. Indices are on the axes of each space group's standard setting. Each crystal was relaxed beforehand in r²SCAN+rVV10 in VASP. The learned potential PET-MAD ranked its faces and endings, and with D3 chose the arrangement, and but for magnetic metals and some other magnets set the film's thinning and inner displacements and each slab's far face, which DFT holds as they are. r²SCAN+rVV10 in our DFT code (PAW, 480 eV, dipole correction) relaxed up to 6 Å on each side of the interface, and the same atoms of each slab alone, for up to three pairs of endings. The values are those of the pair with the highest work of separation less the cost of its two cuts, which is the potential's less what the bare slabs gain in DFT.", "check_against_measurements": {"summary": "The works were compared with published values for 30 pairs. The 6 pairs of solid elements, whose values rest on estimated surface energies, were 0.27 J/m² off (root mean square), but the 24 of a metal on a carbide, nitride or boride, mostly measured as liquid drops and then raised by 28% (the median by which the solid metals' calculated surface energies exceed their liquids' measured surface tensions), were 1.3 J/m² too high on average, and their differences hardly beat predicting none (1.15 against 1.26 J/m²). The work functions of 41 faces, nearly all of elements, were 0.31 eV off, and 0.11 eV too low on average. Works between other compounds, and the distance, are unchecked. About a fifth of the library was added after this comparison: most of its magnets, ordered alloys and semimetals, every crystal of over 24 atoms, and those with Pr, Nd or a noble gas.", "properties": {"work of separation": {"bar": "missed, with an error in a change of 1.18 J/m², against a bar of 0.45 and 1.44 for predicting no change", "least_change_taken_as_resolved": "1.45 J/m²"}, "contact potential": {"bar": "missed, with an error in a change of 0.41 eV, against a bar of 0.30 and 0.82 for predicting no change", "least_change_taken_as_resolved": "0.45 eV"}}}, "warnings": ["Nothing tests how far the two crystals would react in time, or whether this interface could be grown. Other faces, endings or oxygen contents can give very different values."], "substrate": {"formula": "TaB2", "space_group": "P6/mmm", "lattice_lengths_A": [3.082, 3.082, 3.31], "face": "(10-11)", "cells_in_the_ending": 1, "outer_planes_before_relaxing": "B, Ta at 0.3 Å, B at 0.7 Å, B at 2.1 Å", "on_the_relaxed_bare_face": "each element's outermost atom lies at a depth of 0.0 Å for B and 0.4 Å for Ta", "bare_work_function_eV": 4.49}, "film": {"formula": "CuTe", "space_group": "Pmmn", "lattice_lengths_A": [3.195, 3.984, 7.101], "face": "(001)", "cells_in_the_ending": 1, "outer_planes_before_relaxing": "Te, Cu at 1.7 Å, Cu at 2.2 Å", "on_the_relaxed_bare_face": "each element's outermost atom lies at a depth of 0.0 Å for Te and 1.6 Å for Cu", "note": "The lattice lengths are the unstrained crystal's, and the bare levels the strained film's.", "bare_work_function_eV": 4.72}, "fit": "8 cells of CuTe(001) on 8 of TaB₂(10-11), with [120] along [4-51-3], in 104.8 Å² and 208 atoms; the film is strained by +2.5% and +0.4% in the plane and −1.9% along its normal", "values": {"work_of_separation_J_per_m2": 0.67, "shortest_distance_across_A": 2.38, "contact_potential_eV": 0.23}, "standard_errors": {}, "definitions": {"work_of_separation_J_per_m2": "The energy to part the interface into two relaxed slabs, with the film still strained.", "shortest_distance_across_A": "The shortest distance between an atom of the substrate and one of the film.", "contact_potential_eV": "The film's work function less the substrate's, on the bare faces that join."}, "search": ["the learned potential PET-MAD, with D3's dispersion, relaxed 32 placings, and has a work of separation of 0.96 J/m² for this one", "TaB₂ ends, before relaxing and in one cell of its face, in B, Ta at 0.3 Å, B at 0.7 Å, B at 2.1 Å", "CuTe ends, before relaxing and in one cell of its face, in Te, Cu at 1.7 Å, Cu at 2.2 Å"], "other_endings": [], "bonding": "shortest distance across 2.38 Å (Te–B, the film's atom first); contacts within 1.17 times their covalent radii and 0.7 Å of both atoms' shortest: Te–B 1.0 per nm² at 2.38 Å, Te–Ta 7.6 per nm² at 2.95–3.52 Å", "structure": {"cell_A": [[-7.705, -4.252, 0.0], [9.246, -8.505, 0.0], [0.0, 0.0, 38.4]], "symbols": "B Ta B B Ta B B Ta B B Ta B B Ta B B Ta B B Ta B B Ta B B Ta B B Ta B B Ta B B Ta B B Ta B B Ta B B Ta B B Ta B B Ta B B Ta B B Ta B B Ta B B Ta B B Ta B B Ta B B Ta B B Ta B B Ta B B Ta B B Ta B B Ta B B Ta B B Ta B B Ta B B Ta B B Ta B B Ta B B Ta B B Ta B B Ta B B Ta B B Ta B B Ta B B Ta B B Ta B B Ta B B Ta B B Ta B B Ta B B Ta B Te Cu Cu Te Te Cu Cu Te Te Cu Cu Te Te Cu Cu Te Te Cu Cu Te Te Cu Cu Te Te Cu Cu Te Te Cu Cu Te Te Cu Cu Te Te Cu Cu Te Te Cu Cu Te Te Cu Cu Te Te Cu Cu Te Te Cu Cu Te Te Cu Cu Te Te Cu Cu Te", "substrate_atoms": 144, "positions_from_the_learned_potential_A": [[4.62, -10.92, 7.16], [-3.08, -4.19, 7.56], [-3.08, -1.76, 7.43], [6.17, -9.17, 9.2], [4.62, -10.99, 9.56], [4.62, -8.58, 9.88], [-3.08, -3.18, 11.27], [6.16, -9.28, 11.61], [-4.62, -2.62, 11.96], [4.62, -10.01, 13.35], [-3.08, -3.35, 13.69], [6.16, -9.45, 14.04], [-4.62, -4.06, 15.44], [4.62, -10.15, 15.76], [-3.09, -3.48, 16.12], [-3.07, -2.38, 17.66], [-4.61, -4.22, 17.81], [4.62, -10.33, 18.19], [0.0, -6.67, 7.16], [1.54, -8.45, 7.56], [1.54, -6.01, 7.43], [1.54, -4.92, 9.2], [0.0, -6.73, 9.56], [0.0, -4.33, 9.88], [1.54, -7.43, 11.27], [1.54, -5.02, 11.61], [0.0, -6.87, 11.96], [-0.0, -5.76, 13.35], [1.54, -7.61, 13.69], [1.54, -5.2, 14.04], [-0.0, -8.31, 15.43], [-0.0, -5.91, 15.76], [1.53, -7.72, 16.11], [1.55, -6.62, 17.7], [-0.0, -8.47, 17.78], [0.01, -6.03, 18.18], [-1.54, -2.41, 7.16], [0.0, -4.19, 7.56], [0.0, -1.76, 7.43], [0.0, -0.67, 9.2], [-1.54, -2.48, 9.56], [7.71, -8.58, 9.88], [0.0, -3.18, 11.27], [0.0, -0.77, 11.61], [-1.54, -2.62, 11.96], [-1.54, -1.5, 13.35], [-0.0, -3.35, 13.69], [0.0, -0.94, 14.04], [-1.54, -4.06, 15.43], [-1.54, -1.65, 15.74], [-0.0, -3.48, 16.11], [0.0, -2.35, 17.63], [-1.52, -4.19, 17.77], [-1.55, -1.77, 18.09], [3.08, -6.67, 7.16], [4.62, -8.45, 7.56], [4.62, -6.01, 7.43], [4.62, -4.92, 9.2], [3.08, -6.73, 9.56], [3.08, -4.33, 9.88], [4.62, -7.43, 11.27], [4.62, -5.02, 11.61], [3.08, -6.87, 11.96], [3.08, -5.76, 13.35], [4.62, -7.61, 13.69], [4.62, -5.2, 14.04], [3.08, -8.31, 15.42], [3.08, -5.91, 15.75], [4.62, -7.73, 16.11], [4.62, -6.61, 17.63], [3.07, -8.45, 17.74], [3.08, -6.01, 18.14], [1.54, -2.41, 7.16], [3.08, -4.19, 7.56], [-4.62, -6.01, 7.43], [-4.62, -4.92, 9.2], [1.54, -2.48, 9.56], [-6.16, -4.33, 9.88], [3.08, -3.18, 11.27], [-4.62, -5.02, 11.61], [1.54, -2.62, 11.96], [1.54, -1.5, 13.35], [3.08, -3.35, 13.69], [-4.62, -5.2, 14.04], [1.54, -4.06, 15.43], [1.54, -1.65, 15.75], [3.08, -3.47, 16.12], [-4.63, -6.61, 17.67], [1.54, -4.19, 17.74], [1.54, -1.77, 18.1], [1.54, -10.92, 7.16], [-6.16, -4.19, 7.56], [3.08, -10.27, 7.43], [3.08, -9.17, 9.2], [1.54, -10.99, 9.56], [1.54, -8.58, 9.88], [3.08, -11.68, 11.27], [3.08, -9.28, 11.61], [1.54, -11.13, 11.96], [1.54, -10.01, 13.35], [3.08, -11.86, 13.69], [3.08, -9.45, 14.04], [1.55, -12.56, 15.43], [1.54, -10.15, 15.74], [-6.16, -3.48, 16.13], [3.07, -10.89, 17.68], [1.52, -12.71, 17.79], [1.54, -10.28, 18.13], [6.17, -6.67, 7.16], [7.71, -8.45, 7.56], [0.0, -10.27, 7.43], [0.0, -9.17, 9.2], [6.17, -6.73, 9.56], [-1.54, -8.58, 9.88], [7.71, -7.43, 11.27], [0.0, -9.28, 11.61], [6.16, -6.87, 11.96], [6.16, -5.76, 13.35], [7.71, -7.61, 13.69], [-0.0, -9.45, 14.04], [6.17, -8.31, 15.42], [6.17, -5.9, 15.74], [7.71, -7.72, 16.11], [-0.01, -10.88, 17.66], [6.17, -8.45, 17.74], [6.16, -6.02, 18.1], [-3.08, -6.67, 7.16], [-1.54, -8.45, 7.56], [-1.54, -6.01, 7.43], [-1.54, -4.92, 9.2], [-3.08, -6.73, 9.56], [-3.08, -4.33, 9.88], [-1.54, -7.43, 11.27], [-1.54, -5.02, 11.61], [-3.08, -6.87, 11.96], [-3.08, -5.76, 13.35], [-1.54, -7.61, 13.69], [-1.54, -5.2, 14.04], [-3.08, -8.31, 15.44], [-3.08, -5.9, 15.75], [-1.54, -7.73, 16.13], [-1.54, -6.62, 17.71], [-3.09, -8.44, 17.77], [-3.07, -6.0, 18.12], [1.57, -1.46, 31.24], [-0.46, -1.72, 29.62], [-6.33, -4.11, 29.08], [8.6, -8.63, 27.47], [1.45, -1.5, 24.37], [-0.46, -1.89, 22.65], [-6.36, -4.21, 22.29], [8.61, -8.59, 20.64], [1.95, -4.65, 31.24], [-0.07, -4.91, 29.62], [1.77, -3.04, 29.08], [-0.26, -3.32, 27.47], [1.9, -4.7, 24.55], [-0.11, -4.87, 22.96], [1.77, -3.21, 22.34], [-0.33, -3.52, 20.59], [-2.09, -5.18, 31.24], [-4.12, -5.44, 29.62], [-2.28, -3.58, 29.08], [-4.31, -3.85, 27.47], [-2.19, -5.16, 24.48], [-4.15, -5.66, 22.88], [-2.36, -3.75, 22.26], [-4.38, -4.11, 20.68], [6.38, -7.3, 31.24], [4.36, -7.57, 29.62], [6.2, -5.7, 29.08], [4.17, -5.97, 27.47], [6.56, -7.28, 24.52], [4.39, -7.37, 23.14], [-1.41, -10.0, 22.4], [4.22, -5.99, 20.89], [2.34, -7.84, 31.24], [0.32, -8.1, 29.62], [2.15, -6.23, 29.08], [0.13, -6.51, 27.47], [2.34, -7.8, 24.62], [0.29, -8.11, 23.03], [2.15, -6.33, 22.42], [0.1, -6.47, 20.82], [-1.71, -8.37, 31.24], [3.97, -4.38, 29.62], [-1.89, -6.76, 29.08], [-3.92, -7.04, 27.47], [-1.7, -8.39, 24.59], [3.98, -4.44, 23.04], [-1.9, -6.82, 22.43], [-3.84, -7.3, 20.75], [-2.48, -1.99, 31.24], [4.75, -10.76, 29.62], [6.58, -8.89, 29.08], [4.56, -9.16, 27.47], [-2.57, -1.92, 24.14], [4.74, -10.53, 22.39], [6.54, -8.57, 22.23], [4.6, -9.05, 20.16], [2.72, -11.03, 31.24], [0.7, -11.29, 29.62], [2.54, -9.42, 29.08], [0.51, -9.69, 27.47], [2.9, -10.92, 24.21], [0.81, -11.19, 22.79], [2.55, -9.09, 22.31], [0.56, -9.48, 20.69]], "relaxed_positions_A": [[4.62, -10.92, 7.16], [-3.08, -4.19, 7.56], [-3.08, -1.76, 7.43], [6.17, -9.17, 9.2], [4.62, -10.99, 9.56], [4.62, -8.58, 9.88], [-3.08, -3.18, 11.27], [6.16, -9.28, 11.61], [-4.62, -2.62, 11.96], [4.62, -10.01, 13.35], [-3.09, -3.35, 13.68], [6.16, -9.44, 14.04], [-4.62, -4.04, 15.44], [4.62, -10.15, 15.75], [-3.09, -3.47, 16.14], [-3.07, -2.36, 17.7], [-4.61, -4.18, 17.83], [4.62, -10.3, 18.2], [0.0, -6.67, 7.16], [1.54, -8.45, 7.56], [1.54, -6.01, 7.43], [1.54, -4.92, 9.2], [0.0, -6.73, 9.56], [0.0, -4.33, 9.88], [1.54, -7.43, 11.27], [1.54, -5.02, 11.61], [0.0, -6.87, 11.96], [0.0, -5.76, 13.35], [1.54, -7.6, 13.67], [1.54, -5.19, 14.04], [0.0, -8.29, 15.43], [-0.0, -5.89, 15.73], [1.54, -7.71, 16.12], [1.55, -6.6, 17.81], [0.01, -8.43, 17.78], [0.01, -5.99, 18.13], [-1.54, -2.41, 7.16], [0.0, -4.19, 7.56], [0.0, -1.76, 7.43], [0.0, -0.67, 9.2], [-1.54, -2.48, 9.56], [7.71, -8.58, 9.88], [0.0, -3.18, 11.27], [0.0, -0.77, 11.61], [-1.54, -2.62, 11.96], [-1.54, -1.5, 13.35], [-0.01, -3.35, 13.68], [0.0, -0.93, 14.04], [-1.54, -4.04, 15.44], [-1.55, -1.62, 15.73], [-0.0, -3.46, 16.12], [0.0, -2.33, 17.69], [-1.51, -4.16, 17.78], [-1.55, -1.74, 18.11], [3.08, -6.67, 7.16], [4.62, -8.45, 7.56], [4.62, -6.01, 7.43], [4.62, -4.92, 9.2], [3.08, -6.73, 9.56], [3.08, -4.33, 9.88], [4.62, -7.43, 11.27], [4.62, -5.02, 11.61], [3.08, -6.87, 11.96], [3.08, -5.76, 13.35], [4.62, -7.6, 13.68], [4.62, -5.19, 14.05], [3.08, -8.29, 15.43], [3.08, -5.88, 15.74], [4.62, -7.72, 16.12], [4.62, -6.57, 17.69], [3.08, -8.41, 17.75], [3.08, -5.98, 18.15], [1.54, -2.41, 7.16], [3.08, -4.19, 7.56], [-4.62, -6.01, 7.43], [-4.62, -4.92, 9.2], [1.54, -2.48, 9.56], [-6.16, -4.33, 9.88], [3.08, -3.18, 11.27], [-4.62, -5.02, 11.61], [1.54, -2.62, 11.96], [1.54, -1.5, 13.35], [3.08, -3.35, 13.68], [-4.62, -5.18, 14.05], [1.54, -4.04, 15.44], [1.54, -1.61, 15.75], [3.08, -3.46, 16.13], [-4.63, -6.59, 17.74], [1.54, -4.16, 17.76], [1.54, -1.74, 18.14], [1.54, -10.92, 7.16], [-6.16, -4.19, 7.56], [3.08, -10.27, 7.43], [3.08, -9.17, 9.2], [1.54, -10.99, 9.56], [1.54, -8.58, 9.88], [3.08, -11.68, 11.27], [3.08, -9.28, 11.61], [1.54, -11.13, 11.96], [1.54, -10.01, 13.35], [3.08, -11.86, 13.68], [3.09, -9.45, 14.04], [1.54, -12.54, 15.44], [1.54, -10.14, 15.74], [-6.16, -3.47, 16.16], [3.07, -10.87, 17.73], [1.51, -12.68, 17.82], [1.54, -10.24, 18.12], [6.17, -6.67, 7.16], [7.71, -8.45, 7.56], [0.0, -10.27, 7.43], [0.0, -9.17, 9.2], [6.17, -6.73, 9.56], [-1.54, -8.58, 9.88], [7.71, -7.43, 11.27], [0.0, -9.28, 11.61], [6.16, -6.87, 11.96], [6.16, -5.76, 13.35], [7.7, -7.6, 13.68], [0.0, -9.44, 14.04], [6.16, -8.29, 15.43], [6.17, -5.88, 15.75], [7.71, -7.71, 16.13], [-0.01, -10.85, 17.76], [6.15, -8.41, 17.76], [6.16, -5.99, 18.14], [-3.08, -6.67, 7.16], [-1.54, -8.45, 7.56], [-1.54, -6.01, 7.43], [-1.54, -4.92, 9.2], [-3.08, -6.73, 9.56], [-3.08, -4.33, 9.88], [-1.54, -7.43, 11.27], [-1.54, -5.02, 11.61], [-3.08, -6.87, 11.96], [-3.08, -5.76, 13.35], [-1.55, -7.61, 13.68], [-1.54, -5.19, 14.04], [-3.08, -8.29, 15.43], [-3.08, -5.87, 15.74], [-1.54, -7.71, 16.13], [-1.54, -6.6, 17.81], [-3.08, -8.4, 17.78], [-3.07, -5.98, 18.13], [1.58, -1.46, 31.69], [-0.44, -1.73, 30.07], [-6.31, -4.11, 29.53], [8.62, -8.64, 27.92], [1.44, -1.5, 24.47], [-0.43, -1.91, 22.74], [-6.33, -4.13, 22.41], [8.65, -8.52, 20.8], [1.96, -4.65, 31.69], [-0.06, -4.92, 30.07], [1.78, -3.05, 29.53], [-0.25, -3.32, 27.92], [1.91, -4.69, 24.79], [-0.09, -5.06, 23.21], [1.75, -3.33, 22.52], [-0.27, -3.56, 20.72], [-2.08, -5.18, 31.69], [-4.1, -5.45, 30.07], [-2.27, -3.58, 29.53], [-4.29, -3.85, 27.92], [-2.23, -5.18, 24.65], [-4.15, -5.73, 23.03], [-2.29, -3.83, 22.36], [-4.33, -4.1, 20.81], [6.4, -7.31, 31.69], [4.37, -7.57, 30.07], [6.21, -5.71, 29.53], [4.18, -5.98, 27.92], [6.58, -7.3, 24.73], [4.42, -7.34, 23.33], [-1.42, -9.93, 22.62], [4.23, -6.0, 21.09], [2.35, -7.84, 31.69], [0.33, -8.11, 30.07], [2.16, -6.24, 29.53], [0.14, -6.51, 27.92], [2.38, -7.81, 24.85], [0.31, -8.04, 23.28], [2.17, -6.34, 22.63], [0.13, -6.54, 21.04], [-1.69, -8.37, 31.69], [3.99, -4.38, 30.07], [-1.88, -6.77, 29.53], [-3.91, -7.04, 27.92], [-1.7, -8.38, 24.84], [3.99, -4.43, 23.26], [-1.91, -6.91, 22.61], [-3.88, -7.31, 20.91], [-2.47, -1.99, 31.69], [4.76, -10.76, 30.07], [6.6, -8.89, 29.53], [4.57, -9.17, 27.92], [-2.54, -1.95, 24.2], [4.76, -10.47, 22.43], [6.57, -8.53, 22.38], [4.61, -9.01, 20.21], [2.74, -11.03, 31.69], [0.71, -11.29, 30.07], [2.55, -9.43, 29.53], [0.52, -9.7, 27.92], [3.01, -10.92, 24.37], [0.81, -11.06, 23.09], [2.56, -9.05, 22.53], [0.58, -9.53, 20.92]], "largest_force_eV_per_A": 0.044}, "run_times": ["structure search with the learned potential PET-MAD and D3 (208 atoms): 265 s on 16 vCPUs (Intel Xeon).", "r²SCAN+rVV10 relaxation of a slab in our DFT code, 3 runs (64 to 208 atoms): 68 to 630 s each on 16 vCPUs (Intel Xeon).", "r²SCAN+rVV10 single point of a slab in our DFT code (208 atoms): 302 s on 60 vCPUs (AMD EPYC).", "r²SCAN+rVV10 single point of a slab in our DFT code, 2 runs (64 to 144 atoms): 103 to 118 s each on 16 vCPUs (Intel Xeon)."]}